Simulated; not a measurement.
{"formula": "Zr9Mo4Fe", "space_group": "P6_3/mmc", "property": "phonon-limited electrical resistivity", "method": {"name": "An attempt at harmonic phonons and their coupling to each spin's electrons by linear response in PBEsol, without spin–orbit coupling", "program": "dft", "known_error": "It leaves out magnons and disorder of the spins, and in our tests it gave 0.24 to 0.79 times the measured resistivities of seven magnets that are ordered at 300 K, and Fe's current a polarisation of 21%, against 77% measured in a film (arXiv:2412.20531)."}, "notes": ["It's in PBEsol since we don't run r²SCAN's linear response on magnets.", "The remaining notes are on the crystal's structure and ground state.", "r²SCAN puts the magnetic metals Cr, Fe and Co too low in energy beside many of their compounds, so one that has been made can seem unstable, most of all where that element is among its competing phases.", "r²SCAN can give a metal moments that are too large, or that the real one lacks, and can choose the wrong order."], "caution": "The crystal's structure or ground state is in some doubt; see the notes after the results.", "values": {"resistivity_300K_microohm_cm": null}, "structure": {"cell": {"a": 8.832, "c": 8.353}, "sites": [["Zr", "6h", 0.541, 0.082, 0.25], ["Zr", "12k", 0.2007, 0.4014, 0.0585], ["Mo", "2a", 0, 0, 0], ["Mo", "6h", 0.8902, 0.7804, 0.25], ["Fe", "2c", "1/3", "2/3", 0.25]], "relaxed_in": "r²SCAN", "starting_structure": "a calculated one from the Materials Project"}, "ground_state": {"method": "r²SCAN", "program": "dft", "energy_above_hull_meV_per_atom": 38, "magnetic_order": "ferromagnetic", "kind_of_order_is_decided_in_this_method": false}, "notes_on_the_results": {"notes": ["No value is given. PBEsol loses its moments, so the response would be of another state than the ground state's. Either state may be the real one.", "The remaining notes are on the crystal's structure and ground state.", "The magnetic order is undecided, since the lowest states are too close to rank with confidence."]}, "run_times": {"this_property": ["PBEsol single point (28 atoms, 3×3×3 k-mesh, spin-polarised): 26 s on 4 vCPUs (Intel Xeon).", "PBEsol single point, 2 runs (28 atoms, 6×6×6 k-mesh): 16 s and 18 s (spin-polarised) on 16 vCPUs (AMD EPYC).", "PBEsol relaxation (28 atoms, 5×5×5 k-mesh, 6 steps): 26 s on 16 vCPUs (Intel Xeon).", "Together these used 18 vCPU-minutes."]}}